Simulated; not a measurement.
{"formula": "Co3SnB", "space_group": "Pm-3m", "property": "electric field gradients and quadrupole couplings", "method": {"name": "r²SCAN", "program": "dft", "known_error": "In our tests on 74 crystals, none a known magnet or with a U, 83 quadrupole couplings lay typically 10% from the measured ones, but small ones can be far off, and in four salts with nearly degenerate d orbitals Fe's Mössbauer splittings were mostly 1.6 to 3 times too large."}, "notes": ["The gradients are for atoms at rest. Vzz is the tensor's principal value of largest size. A coupling is the size of eQVzz/h, for the isotope's tabulated quadrupole moment Q (Stone, IAEA, INDC(NDS)-0833, 2021).", "Spin–orbit coupling is left out, which can move the gradients at and beside Sn. In our tests it moved some heavy elements' by next to nothing, and Bi's in Bi₂Se₃ by over half.", "The gradients are those of the magnetic state, whose order, uneven filling of the orbitals or slight distortion can give a site a gradient or an asymmetry that the structure's symmetry forbids. Where it makes a site's atoms differ, the largest is given. An NQR line leaves out the hyperfine field of that order, which would split it.", "The remaining notes are on the crystal's structure and ground state.", "r²SCAN puts the magnetic metals Cr, Fe and Co too low in energy beside many of their compounds, so one that has been made can seem unstable, most of all where that element is among its competing phases. r²SCAN puts grey tin, the reference for Sn, about 0.1 eV per atom too far below white tin, the metal (against the real difference in Mehl et al., arXiv:2010.07168). So a metal's formation energy can be about 0.1 eV too high for each Sn atom, as our fit to measured intermetallics also finds, with a wide scatter. That changes its energy above the hull only where elemental Sn is a competing phase.", "r²SCAN can give a metal moments that are too large, or that the real one lacks, and can choose the wrong order."], "values": {"sites": {"Co": {"Vzz_1e21_V_per_m2": -2.89, "asymmetry": 0.0, "Vzz_axis": "along ⟨100⟩ (towards a neighbouring B)", "isotope": "59Co", "quadrupole_coupling_size_MHz": 29.4, "highest_NQR_line_MHz": 6.3}, "Sn": {"Vzz_1e21_V_per_m2": 0.0}, "B": {"Vzz_1e21_V_per_m2": 0.0}}}, "structure": {"cell": {"a": 3.857}, "sites": [["Co", "3c", 0, 0.5, 0.5], ["Sn", "1a", 0, 0, 0], ["B", "1b", 0.5, 0.5, 0.5]], "relaxed_in": "r²SCAN", "starting_structure": "a calculated one from the Alexandria database"}, "ground_state": {"method": "r²SCAN", "program": "dft", "energy_above_hull_meV_per_atom": 136, "magnetic_order": "ferromagnetic"}, "notes_on_the_results": {"notes": ["Among the atoms of Co, Vzz lies along 3 different directions.", "By Löwdin's projections, Co's d orbitals hold 7.91 electrons, and dxy + dx²−y² − (dxz + dyz)/2 − dz² is +0.21, with z along the axis of Vzz. These counts move charge from anions to cations, so they compare only between sites with like neighbours, and to about 0.03 electron. A positive imbalance makes Vzz more positive, but uneven p orbitals, which aren't counted, often outweigh it."]}, "run_times": {"this_property": ["r²SCAN single point with electric field gradients, 2 runs (5 atoms, spin-polarised): 41 s (3,456 k-points) and 70 s (6,912 k-points) on 4 vCPUs (AMD EPYC).", "r²SCAN single point (5 atoms, 1,458 k-points, spin-polarised): 25 s on 4 vCPUs (AMD EPYC).", "Together these used 9.1 vCPU-minutes."]}}